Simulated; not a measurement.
{"formula": "Gd2CF2", "space_group": "P-3m1", "property": "magnetocrystalline anisotropy and orbital moments", "method": {"name": "r²SCAN with spin–orbit coupling, in the projected form, by second variation, and then self-consistently", "program": "dft", "known_error": "On insulators of Gd and Eu in our tests, the results that passed our checks missed the measured anisotropy by up to 0.4 meV for each such atom. r²SCAN has no unique form for spins that can tilt. On 60 random magnets with small cells, in the DFT code but with older PAW data and coarser k-meshes, the spin–orbit part in its multicollinear form, which we trust less, differed from the projected form's by a median of 21%, and had the other sign for 6."}, "notes": ["A half-filled f shell has next to no orbital moment, so its own anisotropy is small. In our tests on gadolinium and on compounds of it and of europium, the results that passed our checks missed the measured anisotropy by up to 0.4 meV for each such atom in insulators, in r²SCAN, and by up to 1.8 in metals, in PBEsol.", "The anisotropy is for 0 K, and includes the dipolar energy. We haven't tested the orbital moments against measurements.", "The remaining notes are on the crystal's structure and ground state.", "The gap in r²SCAN is typically 20 to 30% too narrow, by our tests.", "r²SCAN can choose the wrong magnetic order, or give one to a crystal that really has none."], "structure": {"cell": {"a": 3.723, "c": 6.435}, "sites": [["Gd", "2d", "1/3", "2/3", 0.2146], ["C", "1a", 0, 0, 0], ["F", "2d", "1/3", "2/3", 0.6128]], "relaxed_in": "r²SCAN", "starting_structure": "a calculated one from the Materials Project"}, "values": {"anisotropy_constant_MJ_per_m3": 0.45, "anisotropy_energy_meV_per_magnetic_atom": 0.11, "easy_axis": "[0.07 0.14 1]", "hard_axis": "[0.50 1 −0.04]", "direction_is_clear_of_the_known_error": false, "orbital_moments_μB": {"spins along [0.07 0.14 1]": {"Gd": 0.015}, "spins along a": {"Gd": 0.013}}}, "ground_state": {"method": "r²SCAN", "program": "dft", "energy_above_hull_meV_per_atom": 0, "magnetic_order": "antiferromagnetic"}, "notes_on_the_results": {"notes": ["In the calculated order, spins are opposed in 1/3 of the Gd–Gd pairs at 3.50 Å and in 2/3 at 3.72 Å. The real crystal's pattern can be another.", "Spin–orbit coupling is added to the collinear state by second variation, and then self-consistently. In r²SCAN the spin moments within atomic spheres are Gd ±6.91 μB. Without spin–orbit coupling, and on a rough k-mesh, the gap is about 1.4 eV. With the coupling, the narrowest in the self-consistent runs is 1.36 eV.", "The easiest direction comes out as [0.07 0.14 1]. Spins along a cost 0.108 meV per magnetic atom more, and along [0.50 1 −0.04], the hardest, 0.489. The barrier between the first two is K = 0.45 MJ/m³, to within about 0.01 from the k-points and their smearing. K is less than semilocal functionals can miss by for half-filled f shells, so which direction is easier isn't settled. The order has less symmetry than the crystal, and this is for the domain whose spins are reversed by the shortest step along [110] and kept by that along a.", "In meV per magnetic atom, the energy along a less that along [0.07 0.14 1] is made of +0.149 from spin–orbit coupling in second variation, −0.006 from making it self-consistent and −0.034 from the dipolar fields between the atoms (without a sample's shape). Half the change in each element's spin–orbit energy is Gd +0.134, C +0.001, F +0.003. That splits what two elements cause together equally between them, and would add up to the first part if second order were exact.", "Orbital moments are means over a site's atoms, projected on orthogonalised (Löwdin) atomic orbitals, in second variation, and positive where parallel to the atom's spin.", "The dipolar part is summed over the spin density of the run without spin–orbit coupling. It leaves out each atom's field on itself, taking an atom to be all the points that lie nearest to it. With touching spheres as the atoms, it would be −0.033 meV per magnetic atom, in place of −0.034.", "In its projected form, r²SCAN sees the spin density only along the direction that is being tested, so a tilt of the spins away from that direction has no exchange field.", "The finest k-mesh has 432 points, with a smearing of 0.05 eV. The directions are compared by their free energies at that smearing. The PAW data and the cutoff, of 627 eV, are the defaults of the DFT code."]}, "run_times": {"this_property": ["r²SCAN single point (10 atoms, 54 k-points, spin-polarised): 5 s on 8 vCPUs (Intel Xeon).", "NumPy and SciPy, dipolar sum over the spin density: 2 s on 8 vCPUs (Intel Xeon).", "r²SCAN single point with force-theorem magnetic anisotropy, continued from the converged state (10 atoms, 54 k-points, 432-point k-mesh for the non-self-consistent bands, spin-polarised): 51 s on 8 vCPUs (Intel Xeon).", "r²SCAN+SOC single point, 4 runs (10 atoms, 432 k-points, non-collinear): 97 s to 2.3 min each on 8 vCPUs (Intel Xeon), summing to 8.2 min.", "Together these used 73 vCPU-minutes."]}}